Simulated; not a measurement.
{"formula": "Ce2AuP3", "space_group": "Pnma", "property": "magnetic ground state among collinear orders", "method": {"name": "r²SCAN", "program": "dft", "known_error": "On compounds of Ce, Yb and the actinides in our tests, it told rightly whether a magnet has a net moment or is an antiferromagnet in 29 of 41, and gave moments to 30 of 43 that have no magnetic order. Its competing phases and elements may have used any of our builds. Put on one zero, their energies agreed within 0.13 meV per atom in nine of ten, but about one magnetic run in fifty ended in another state."}, "notes": ["The moments are spins alone, and a site's is that within a sphere whose radius is about 0.4 of its atom's shortest bond.", "A label such as Ce1 counts that element's sites, in the structure's order.", "The values with spin–orbit coupling rest on a further run, with no atom moved and the spins started along c. All the others leave it out. A small change in Ce's spin doesn't show that the coupling matters little.", "The polarisation is averaged over about 0.1 eV.", "r²SCAN leaves the 4f electron of trivalent Ce at the Fermi level, which can make an insulator a metal. A partly filled 4f shell has several states in r²SCAN, and a calculation can end in one that is up to 0.1 eV per atom above the lowest.", "r²SCAN can give a metal moments that are too large, or that the real one lacks, and can choose the wrong order.", "The moment on Ce is the spin alone, without the orbital moment, which opposes the spin and is usually larger."], "caution": "Some of these results are doubtful; see the notes after them.", "values": {"magnetic_order": "ferromagnetic", "kind_of_order_is_decided_in_this_method": false, "net_moment_μB_per_formula_unit": 1.93, "magnetisation_T": 0.17, "site_moments_μB": {"Ce1": 0.9, "Ce2": 0.92}, "spin_polarisation_at_fermi_level_percent": 78, "with_spin_orbit": {"sizes_of_spin_moments_μB": {"Ce": 0.89}, "net_spin_moment_μB_per_formula_unit": 1.89}, "without_it_on_the_same_k_points": {"sizes_of_spin_moments_μB": {"Ce": 0.91}, "net_spin_moment_μB_per_formula_unit": 1.91}, "list_of_orders": [{"order": "spins opposed in none of the Ce1–Ce2 pairs at 4.04 Å, half of the Ce1–Ce1 pairs at 4.12 Å and all at 4.21 Å", "energy_meV_per_magnetic_atom": -16.3}, {"order": "spins opposed in all of the Ce1–Ce2 pairs at 4.04 Å, none of the Ce1–Ce1 pairs at 4.12 Å and all at 4.21 Å", "energy_meV_per_magnetic_atom": -11.9}, {"order": "spins opposed in none of the Ce1–Ce2 pairs at 4.04 Å, none of the Ce1–Ce1 pairs at 4.12 Å and all at 4.21 Å", "energy_meV_per_magnetic_atom": -11.5}, {"order": "parallel spins", "energy_meV_per_magnetic_atom": 0}]}, "structure": {"cell": {"a": 7.714, "b": 4.215, "c": 16.162}, "sites": [["Ce", "4c", 0.099, 0.25, 0.2048], ["Ce", "4c", 0.2381, 0.25, 0.4764], ["Au", "4c", 0.0078, 0.25, 0.6489], ["P", "4c", 0.0307, 0.25, 0.9063], ["P", "4c", 0.201, 0.25, 0.7984], ["P", "4c", 0.3853, 0.25, 0.0885]], "relaxed_in": "r²SCAN", "starting_structure": "a measured one from the Crystallography Open Database"}, "ground_state": {"method": "r²SCAN", "program": "dft", "energy_above_hull_meV_per_atom": 0}, "notes_on_the_results": {"notes": ["By their coarse meshes of k-points, the list's energies can be several meV off.", "The magnetic order is undecided, since the lowest states are too close to rank with confidence. One of them has opposed spins and no net moment, and the values are for another.", "This is the lowest state found from 47 collinear starts. The list's distances and energies, per Ce, are from rougher runs with fewer k-points, on the structure to which parallel spins first relaxed. With the two compared states relaxed and with the full k-points, the best other state lies 0.5 meV per Ce higher. The list leaves out further states, from −11.5 up.", "Parallel spins gain 15.9 meV per Ce in another structure, to which an opposed order led, and the comparison allows for that. Much of that gain may come from another filling of the f orbitals, and not from the atoms' moves."]}}